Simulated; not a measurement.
{"formula": "LaIrSbO", "space_group": "P4/nmm", "property": "relaxed structure and formation energy", "method": {"name": "r²SCAN", "program": "our DFT code", "known_error": "On compounds other than oxides and halides in our tests, it missed measured formation enthalpies by 0.06 eV per atom and volumes by 1.6% on average. Its competing phases and elements may have used any of our builds. Put on one zero, their energies agreed within 0.13 meV per atom in nine of ten, but about one magnetic run in fifty ended in another state."}, "notes": ["A learned potential took the relaxation's first steps, and DFT finished it. No distortion of lower symmetry was looked for, except any that an order of spins or orbitals brings, so the crystal may be unstable against one.", "The values with spin–orbit coupling rest on a further run, with no atom moved. All the others leave it out. In our tests on six compounds, our DFT code and VASP differed by 0.01 eV per atom on average in the coupling's effect on the formation energy.", "The hull is built from a list of measured and predicted phases of these elements, in the same method. Most of those were relaxed by a learned potential and then loosely by DFT, which in a few left the potential's cell as it was.", "In our tests the cohesive energies of 22 transition metals missed by 0.4 eV per atom on average, and a compound carries its elements' errors in proportion.", "The states at the Fermi level are averaged over about 0.1 eV.", "The formation energy is relative to double hcp La, fcc Ir, rhombohedral Sb and O₂ molecules.", "Our list of phases has no other structure of this formula, so none was compared."], "values": {"formation_energy_eV_per_atom": -1.92, "energy_above_hull_meV_per_atom": 18, "cohesive_energy_eV_per_atom": 6.03, "band_gap_eV": 0.0, "states_at_fermi_level_per_eV_per_atom": 0.31, "unenhanced_sommerfeld_coefficient_mJ_per_K2_per_mol_of_atoms": 0.72, "density_g_per_cm3": 9.68, "volume_Å3_per_atom": 20.1, "magnetic_order": "none", "formation_energy_with_spin_orbit_eV_per_atom": -1.906, "band_gap_with_spin_orbit_eV": 0.0, "states_at_fermi_level_with_spin_orbit_per_eV_per_atom": 0.32, "dimensions_of_bonding": 3, "is_polar": false, "nearest_neighbours_Å": {"La–O": 2.41, "Ir–Sb": 2.6}, "neighbours": {"La": "4 O at 2.41 Å, 4 Sb at 3.50 Å and 4 La at 3.78 Å [1 more Sb at 4.15 Å]", "Ir": "4 Sb at 2.60 Å and 4 Ir at 2.98 Å", "Sb": "4 Ir at 2.60 Å and 4 La at 3.50 Å [1 more La at 4.15 Å]", "O": "4 La at 2.41 Å [OLa₄ tetrahedron, angles 103 to 122°]"}, "shortest_distances_of_other_pairs_Å": {"La–Ir": 3.97}, "lowest_mixture_of_other_formulas": [{"formula": "La2SbO2", "space_group": "Cmce", "share_of_atoms": 0.625, "formation_energy_eV_per_atom": -2.971, "structure_is_from": "our own calculations"}, {"formula": "IrSb2", "space_group": "P2_1/c", "share_of_atoms": 0.188, "formation_energy_eV_per_atom": -0.434, "structure_is_from": "the Materials Project"}, {"formula": "Ir", "share_of_atoms": 0.188}], "energy_above_that_mixture_meV_per_atom": 18}, "structure": {"origin_choice": 2, "cell": {"a": 4.218, "c": 9.038}, "sites": [["La", "2c", 0.25, 0.25, 0.372], ["Ir", "2a", 0.75, 0.25, 0], ["Sb", "2c", 0.25, 0.25, 0.831], ["O", "2b", 0.75, 0.25, 0.5]], "relaxed_in": "r²SCAN", "before_relaxation": {"source": "a guess, made by putting other elements into a known structure and scaling its cell", "space_group": "P4/nmm", "origin_choice": 2, "cell": {"a": 4.24, "c": 8.986}, "sites": [["La", "2c", 0.25, 0.25, 0.373], ["Ir", "2a", 0.75, 0.25, 0], ["Sb", "2c", 0.25, 0.25, 0.832], ["O", "2b", 0.75, 0.25, 0.5]]}}, "notes_on_the_results": {"notes": ["Through its 4 O, La shares edges with 4 La, and corners with 4 La (La–O–La 122°). That count leaves out Ir and Sb.", "No lower state came from starting with parallel or opposed spins."]}, "run_times": {"relaxation_and_ground_state": ["The learned potential PET-MAD, first guess at the structure, which DFT may not use (8 atoms): 11 s on 4 vCPUs (AMD EPYC).", "Our DFT code, r²SCAN single point, 10 runs: from 6 s (8 atoms, 196 k-points, light settings) to 20 s (8 atoms, 576 k-points) on 4 vCPUs (AMD EPYC), summing to 1.8 min.", "Our DFT code, r²SCAN single point, 2 runs (16 atoms, spin-polarised, light settings): 11 s (100 k-points) and 11 s (108 k-points) on 16 vCPUs (AMD EPYC).", "Our DFT code, r²SCAN relaxation (8 atoms, 294 k-points, 5 steps): 22 s on 4 vCPUs (AMD EPYC).", "Our DFT code, r²SCAN single point with band energies (8 atoms, 294 k-points, bands at 144 k-points): 13 s on 4 vCPUs (AMD EPYC).", "Our DFT code, r²SCAN single point with density of states (8 atoms, 128 k-points, 1,024-point k-mesh for the density of states): 13 s on 4 vCPUs (AMD EPYC).", "Our DFT code, r²SCAN+SOC single point with density of states (8 atoms, 128 k-points, 1,024-point k-mesh for the density of states): 20 s on 16 vCPUs (AMD EPYC).", "Together these used 22 vCPU-minutes."]}}